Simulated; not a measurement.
{"formula": "CaAu3Si2", "space_group": "C2/m", "property": "optical response and colour of a metal", "method": {"name": "r²SCAN", "program": "dft", "known_error": "In our tests on 21 metals, its reflectance near 633 nm missed the measured one by 4 percentage points in the median, but by 19 to 28 in copper, TiN and AuAl₂, and in an earlier test by 38 in VN."}, "notes": ["The spectrum is that of independent particles, without local fields or spin–orbit coupling. The free electrons' damping isn't calculated, but taken as 0.1 eV. The transitions between bands are smeared by 0.1 eV, and their lifetimes, which would smooth peaks and dips, are left out.", "A reflectance is a flat surface's at normal incidence, and the colour is that of its mirror reflection in daylight. They and ε are means over polarisations. The film is free-standing and has that mean ε, and the sunlight is AM1.5G. The sphere is far smaller than the wavelength, and a value for a range is a mean over photon energy.", "r²SCAN puts the filled d bands of Au too high, so any transitions from them begin too low, in a true metal by some tenths of an eV.", "The lowest plasmon is taken as the first energy at which ε₁ rises through zero with an ε₂ under 2, or under 5 if that zero is sharp. The strongest peak of energy loss can lie far higher. Over 8 eV ε₁ often grazes zero, so the plasmon can be many eV wide, and another zero could have counted. Its energy hasn't been tested against measurement."], "values": {"unscreened_plasma_energy_of_free_electrons_eV": 4.31, "least_unscreened_plasma_energy_over_polarisations_eV": 3.05, "polarisation_of_plasmon_and_onset": "in the direction in which the crystal conducts best", "lowest_plasmon_eV": 13.64, "interband_onset_eV": null, "reflectance_percent": {"450 nm": 48, "550 nm": 54, "633 nm": 58, "650 nm": 59}, "permittivity_at_633_nm": {"ε1": -5.4, "ε2": 15}, "interband_ε2": {"0.5 eV": 81, "0.75 eV": 50, "1 eV": 30, "1.25 eV": 25, "1.5 eV": 20, "2 eV": 14, "3 eV": 10, "5 eV": 7.6}, "plasmonic_quality_−ε1/ε2_at_633_nm": 0.36, "colour_CIELAB": {"L*": 78, "a*": 1, "b*": 5, "C*": 5}, "sunlight_absorbed_by_an_opaque_piece_percent": 39, "daylight_through_a_10_nm_film_percent": 32, "width_of_hyperbolic_range_eV": 0.0, "absorption_of_a_small_sphere_in_water_um2_per_um3": {"400 to 700 nm": 20, "700 to 1350 nm": 5.6}, "mean_interband_ε2_from_800_to_2500_nm": 37}, "structure": {"cell": {"a": 15.899, "b": 4.227, "c": 7.575, "beta": 114.35}, "sites": [["Ca", "4i", 0.1546, 0, 0.0743], ["Au", "4i", 0.038, 0, 0.3496], ["Au", "4i", 0.3194, 0, 0.6114], ["Au", "4i", 0.3784, 0, 0.2584], ["Si", "4i", 0.1808, 0, 0.665], ["Si", "4i", 0.4883, 0, 0.8385]], "relaxed_in": "r²SCAN", "starting_structure": "a calculated one from the Alexandria database"}, "ground_state": {"method": "r²SCAN", "program": "dft", "energy_above_hull_meV_per_atom": 52, "magnetic_order": "none"}, "notes_on_the_results": {"notes": ["The free electrons' plasma energy is 4.31 eV (5.4 along b, 4.2 at 10° from a and 3.1 at 34° from c). The plasmon is given for light polarised in the direction in which the crystal conducts best. That polarisation's ε₁ first rises through zero at 3.64 eV, but with an ε₂ of 6.9 that is too damped to count as a plasmon. The lowest zero that is sharp, or has little loss, is the plasmon at 13.64 eV.", "For light polarised in the direction in which the crystal conducts best, the ε₂ of the transitions between bands is already over 1 at 0.3 eV, the lowest energy that is looked at, so no onset is given. A clear window, in which it stays under 1 just above the plasmon, is looked for only where the plasmon lies under 5 eV.", "At 633 nm, by axis, ε is −11 + 13i along b, −6.2 + 19i at 19° from a and 0.67 + 13i at 44° from c. Depending on the polarisation, the reflectance runs from 46 to 67%, a contrast of 21 points.", "The absorption of a small sphere of it in water has no strong, clear peak between 0.5 and 5 eV, but rises to 66 μm² per μm³ by 5 eV. The sphere's plasmon needs ε₁ near −3.5 and a small ε₂.", "From 1.48 eV to 3.48 eV, ε₁ is negative for one polarisation and positive for another, and that is the widest of several such stretches. But to count as hyperbolic it has to be larger in size than ε₂ in both, and no such range is 0.05 eV wide. Within that stretch it comes nearest at 2.80 eV, where ε is −5.0 + 8.8i along b and 3.2 + 11i nearly perpendicular to the ab plane."]}, "run_times": {"this_property": ["r²SCAN single point with independent-particle optics (12 atoms, 288 k-points, 155 bands, k·p interpolation between the k-points): 60 s on 16 vCPUs (AMD EPYC)."]}}